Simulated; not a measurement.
{"step": "Al(Me-amd)I* → AlI* + Me-amd*", "abbreviations": {"Me-amd": "N,N'-dimethylacetamidinate, C4H9N2"}, "face": "IrAl(110)", "about": "Part of a network of reactions for the thermal atomic layer deposition of IrAl on itself. The slab was cut from the crystal at rev-vdW-DF2's lattice (a = 3.006 Å), and is 6.5 Å thick, with its lowest 50% of atoms held and Al and Ir outermost. In rev-vdW-DF2 it had the lowest surface energy, by only 1 to 3%, of 8 endings of 5 low-index faces that aren't polar, each in its smallest cell, at chemical potentials midway between those of the film's equilibria with its two neighbouring solids. In rev-vdW-DF2's tests of this slab with Cl, CO and an adatom, a finer k-mesh than the energies' moved an energy of adsorption by up to 0.04 eV (2.2%), a wider cell (where the site was the same) by 0.02 eV (1.0%), and more held layers by 0.08 eV (4.1%), where the percentages are of those energies' mean size.", "method": "Plane-wave PAW DFT in our DFT code. rev-vdW-DF2 made the structures and vibrations, from starts that learned potentials proposed, and r²SCAN+rVV10, optB88-vdW and RPBE are single points on those structures. optB88-vdW is close kin to rev-vdW-DF2, so their agreement shows little, and RPBE has no dispersion, so it binds large fragments too weakly. A star marks what is adsorbed. Each fragment is alone in its cell on a clean face, where a film that grows is crowded and rough. Energies are electronic, with no zero-point energy unless they say so. The slab is Al32Ir32, with its lowest 32 atoms held, in a cell of 1.02 nm² by 25 Å, with a dipole correction. Its k-mesh is 2×2 shifted for structures and 3×3 for energies, which are extrapolated from a Gaussian smearing of 0.2 eV. Each energy had a search for lower electronic states. rev-vdW-DF2's also tested for a magnet, and the other methods have spin only where it found one. Wavenumbers are with the slab held still, so by the reduced mass the stretch of a bond to one of its atoms is too low, by up to about half where that atom is much the lighter. Reactants and products are each at their lowest found, and apart, from runs that aren't among those timed here. Atoms count as bonded within 1.22 times the sum of their covalent radii plus 0.1 Å, and hollows of different stacking aren't told apart.", "search": "The learned potential PET-MAD began 32 scans, and refined the lowest, which it also tried at 24 other places. Another learned potential climbed from 32 copies of the lowest tops. DFT tried 3 of the lowest paths, and a lower one may exist. Moves between sites and conformers are taken to be faster than the step. One calculator jumped between all these structures, which is the likely cause of any warning on its trajectory's energy.", "known_errors": ["Against 15 barriers of small molecules on Ru, Rh, Ir and NiAl, derived from measurements (three are those of functionals that match molecular beams, one of them RPBE), the mean absolute error was 0.41 eV (46% of the mean size) in rev-vdW-DF2, 0.50 (55%) in r²SCAN+rVV10, 0.35 (39%) in optB88-vdW and 0.16 (18%) in RPBE. On average rev-vdW-DF2 put the 7 from the gas 0.56 eV (77%) too low, the 5 splittings on the surface 0.29 eV (31%) too low and the 3 recombinations 0.28 eV (22%) too high. In rev-vdW-DF2, 29 differences between them of over 0.2 eV (0.87 on average) were 58% off, and 86% had the right sign. So rev-vdW-DF2 missed our pass mark (0.2 eV and 25%, with differences under 50% off and 85% right in sign). RPBE met it. Trends between faces are barely tested. No measured case had a halogen, a precursor or a large ligand, or was on Mo or a silicide.", "In all 26 whole reactions that were checked against tabulated enthalpies (of metal halides, carbonyls and RuO₄), all four methods put the way from the gaseous precursor to the film too far uphill, by a mean 1.6 to 1.9 eV a molecule (47% to 57% of the mean size). Their spread doesn't show this error, and how it's shared among the steps is unknown.", "A random 162 steps were searched again on PET-MAD alone, about three times as hard and from another seed. In rev-vdW-DF2 its top was over 0.1 eV lower (about 14% of a typical barrier) in 24, and that much higher in 11. Only 10 of the lower ones were converged saddles that lead to the products, and those were at most 0.5 eV lower.", "As a test of the program alone, VASP made r²SCAN+rVV10 single points on the same structures for 1099 steps of smaller fragments without spin. Its barriers differed from our DFT code's by a mean 0.004 eV (0.6% of their mean size), and by at most 0.03."], "outcome": "The top is a saddle that was converged on DFT's forces, with a negative curvature along its mode. DFT relaxations from its two sides gave the structures before and after it. Those could stop at 0.05 eV/Å, so either may be a shelf and no true minimum. It's the highest point of a path of several stages, not all of which DFT followed. The reactants are still whole on both sides of this saddle, so it only changes how they're bound. A further search went on from there towards the products, and its top lies 0.04 eV lower in rev-vdW-DF2.", "top_above_the_reactants_eV": {"rev-vdW-DF2": 0.59, "r²SCAN+rVV10": 0.72, "optB88-vdW": 0.47, "RPBE": 0.8, "range": "0.33 eV, 51% of their mean size (0.25 eV without RPBE)"}, "reaction_energy_eV": {"rev-vdW-DF2": 0.36, "r²SCAN+rVV10": 0.31, "optB88-vdW": 0.48, "RPBE": 0.64, "range": "0.33 eV, 74% of their mean size (0.17 eV without RPBE)", "signs": "agree"}, "rates": {"about": "By transition-state theory, at kT/h over the highest in free energy of the top and the two sides, with no tunnelling, diffusion or count of equivalent paths. Where two fragments meet, a constant is per site, and is to be multiplied by both coverages. The adsorbate's atoms vibrate harmonically on a rigid slab, with imaginary modes and those under 50 cm⁻¹ raised to that, which understates the entropy of what is loosely bound.", "°C": [200, 300, 400], "forward": {"rev-vdW-DF2_zero_point_change_to_the_top_eV": 0.01, "rev-vdW-DF2_prefactor_over_the_top_at_300_°C_per_s": "2.3e+11", "log10_rate_constant_per_s": {"rev-vdW-DF2": [5.1, 6.2, 6.9], "r²SCAN+rVV10": [3.6, 5.0, 5.9], "optB88-vdW": [5.5, 6.5, 7.2], "RPBE": [2.8, 4.3, 5.3], "range": [2.7, 2.2, 1.9], "range_without_RPBE": [1.9, 1.5, 1.3]}}, "backward": {"rev-vdW-DF2_zero_point_change_to_the_top_eV": -0.03, "rev-vdW-DF2_prefactor_over_the_top_at_300_°C_per_s": "2.4e+13", "log10_rate_constant_per_s": {"rev-vdW-DF2": [11.3, 11.7, 12.0], "r²SCAN+rVV10": [9.3, 10.1, 10.6], "optB88-vdW": [13.0, 13.1, 13.1], "RPBE": [12.0, 12.3, 12.5], "range": [3.7, 3.0, 2.5], "range_without_RPBE": [3.7, 3.0, 2.5]}}}, "in_rev-vdW-DF2": {"apart": {"Al(Me-amd)I*": "Al to 2 Al and 1 Ir; I to 1 Ir", "AlI*": "Al to 2 Al and 2 Ir", "Me-amd*": "N to 1 Ir (×2)"}, "along_the_path": {"before": {"eV_against_the_top_on_the_structures_mesh": -0.34, "parting_Al1–N12_Å": 1.97, "bonded": "Al to 1 Al and 1 Ir; N to 1 Al"}, "top": {"eV_against_the_top_on_the_structures_mesh": 0.0, "parting_Al1–N12_Å": 1.91, "bonded": "Al to 2 Al and 1 Ir; N to 1 Al"}, "after": {"eV_against_the_top_on_the_structures_mesh": -0.25, "parting_Al1–N12_Å": 1.94, "bonded": "Al to 2 Al and 2 Ir; N to 1 Al"}}, "at_the_top": {"bonds_to_the_slab_Å": {"Al1–Ir(s)": [2.37], "Al1–Al(s)": [3.0, 3.13], "N6–Al(s)": [2.04]}, "own_bonds_Å": {"C2–N6": 1.47, "N6–C7": 1.35, "C7–C8": 1.5, "Al1–N12": 1.91, "C7–N12": 1.33, "N12–C13": 1.46, "Al1–I17": 2.54}, "bader_charge_e": 0.44, "bader_charges_e": {"Al1": 2.06, "C2": 0.3, "N6": -1.35, "C7": 1.0, "C8": 0.01, "N12": -1.41, "C13": 0.33, "I17": -0.74}, "work_function_eV": {"clean": 5.22, "with_it": 4.36}, "d_band_centre_of_the_bonded_atoms_when_clean_eV": -1.69, "largest_move_of_a_slab_atom_Å": 0.48, "wavenumbers_cm-1": "108i 17 24 48 60 63 81 90 133 148 185 205 217 234 272 310 354 408 438 512 550 631 816 949 1000 1024 1083 1092 1113 1137 1162 1340 1357 1389 1404 1410 1429 1437 1445 1446 1457 1493 2890 2912 2946 2965 2977 2999 3006 3010 3059", "structure_Å": "Al1 0.00 0.00 2.07; C2 -3.57 -1.31 3.15; H3 -4.61 -1.07 2.86; H4 -3.48 -1.27 4.25; H5 -3.37 -2.34 2.83; N6 -2.59 -0.43 2.50; C7 -2.35 0.77 3.09; C8 -3.34 1.45 3.98; H9 -3.04 1.37 5.04; H10 -3.38 2.52 3.73; H11 -4.34 1.02 3.86; N12 -1.16 1.32 2.83; C13 -0.79 2.62 3.37; H14 -1.43 3.43 2.96; H15 -0.85 2.63 4.47; H16 0.25 2.84 3.08; I17 1.37 -0.85 4.03; Al(s) -0.99 1.83 -0.10; Al(s) -2.62 -0.61 0.47; Ir(s) -0.08 -0.65 -0.21"}}, "run_times": ["a search for a fragment's poses with the learned potential PET-MAD (81 atoms): 788 s on 16 vCPUs (Intel Xeon).", "a search for a step's saddles with the learned potential PET-MAD, 2 runs (81 atoms): 970 to 1,661 s each on 16 vCPUs (AMD EPYC).", "rev-vdW-DF2 search for a saddle and its ends in our DFT code, with the learned potential PET-MAD choosing the steps, 3 runs (81 atoms): 322 to 446 s each on 16 vCPUs (AMD EPYC).", "rev-vdW-DF2 relaxation of a slab in our DFT code (64 atoms): 18 s on 16 vCPUs (AMD EPYC).", "rev-vdW-DF2 single point on a slab in our DFT code, with a search for lower electronic states, 3 runs (64 to 81 atoms): 13 to 215 s each on 16 vCPUs (AMD EPYC).", "r²SCAN+rVV10 single point on a slab in our DFT code, with a search for lower electronic states, 2 runs (64 to 81 atoms): 79 to 119 s each on 16 vCPUs (AMD EPYC).", "optB88-vdW single point on a slab in our DFT code, with a search for lower electronic states, 2 runs (64 to 81 atoms): 30 to 46 s each on 16 vCPUs (AMD EPYC).", "RPBE single point on a slab in our DFT code, with a search for lower electronic states, 2 runs (64 to 81 atoms): 19 to 32 s each on 16 vCPUs (AMD EPYC, Intel Xeon).", "searches for saddles and their ends with a learned potential, and not DFT (81 atoms): 7 s on one shared H100.", "rev-vdW-DF2 force constants of an adsorbate by finite differences in our DFT code, 3 runs (81 atoms): 306 to 1,613 s each on 16 vCPUs (AMD EPYC, Intel Xeon)."]}